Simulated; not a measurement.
{"stack_from_the_bottom_up": "Ru(0001) | Ir(111), with about 50% of the two first planes' atoms exchanged", "subject": "The electrical resistance and the adhesion of a join of two conductors whose first planes are mixed, as at the floor of a via in a chip's wiring.", "series": ["Joins of Ru(0001) and Ir(111) (what changes is the share of the two first planes' atoms that have changed places)"], "method": {"structure": "Plane-wave PAW r²SCAN in our DFT code, at 0 K, with a smooth cutoff centred on 570 eV and no spin–orbit coupling. The slab has 80 atoms and 51 Å², with vacuum beyond it and a dipole correction. Its crystals share one plane lattice, at which each bulk was relaxed along the normal. Each lead's outer planes keep that bulk's spacing, and the upper ones move as one block. The rest was relaxed with 16 k-points in the plane and 0.2 eV of Gaussian smearing, without spin.", "search": "The learned potentials PET-MAD-XS and PET-MAD proposed forms, in 360 relaxations and short anneals. Those varied each crystal's translation and twin, and the number of each lead's atoms at its face (by whole formula units), which come from or go to its bulk. 2 of 2 independent searches ended within 0.01 J/m² of PET-MAD's lowest. r²SCAN relaxed 5 forms, and in the lowest 4 pairs of atoms were exchanged at random between the two first planes, of 8 and 8 atoms. That was done three times, and the lowest after relaxation is given. The mixing is imposed, and needn't be stable. The faces, their orientation and the repeat were chosen.", "resistance": "Landauer transmission at zero bias between two semi-infinite perfect crystals, from plane-wave PAW DFT in our DFT code, in r²SCAN, PBEsol, LAK (the meta-GGA of Lebeda, Aschebrock and Kümmel) and PBEsol+SOC (with spin–orbit coupling), all on one structure. The junction's potential comes from a slab of 160 atoms, with about 15 Å or more of each crystal, k-points that span 38 Å or more, a Gaussian smearing of 0.1 eV and no search for lower electronic states. Each crystal's potential comes from a bulk run of its own. The plane waves fade out smoothly around 570 eV in r²SCAN, 360 eV in PBEsol, 570 eV in LAK and 360 eV in PBEsol+SOC. The conductance per area, G, is averaged over the electrons' energies at 300 K, with the atoms at rest, and is summed over 100 inequivalent k-points in r²SCAN, on a fixed mesh of 14×14. With G₁ and G₂ the perfect crystals' ballistic conductances, the specific resistance is 1/G − (1/G₁ + 1/G₂)/2, a formula that takes the arriving electrons' directions to be randomised. 1 fΩ m² is 10⁻¹⁵ Ω m².", "adhesion": "The work of adhesion parts two materials. A bare lead is left with a perfect, pure face, for which any atoms come from or go to its bulk. So it includes the energy of unmixing. Each half keeps the stack's plane lattice, and was shaken and relaxed by r²SCAN, with no search for reconstructions. The energies are single points with 32 k-points and 0.15 eV of smearing, extrapolated to none, each with a search for lower electronic states, which tries other magnetic orders in r²SCAN only. PBEsol and RPBE use r²SCAN's structures, scaled evenly to their own mean volume of the two leads."}, "checks_and_errors": {"resistance": "This method missed its lab check. On sharp joins of 27 pairs of elemental metals, the main method differed from the resistances measured in cold, mostly sputtered multilayers by a factor of 1.8 on average, with 16 too high, and several off by over threefold. A magnet counted by a quarter of the sum of its two spins' resistances. Without the 4 pairs that mix most in those samples the mean factor was 1.6. Where two pairs' measurements differ by over 75%, it ordered them rightly 83% of the time. Through a layer of h-BN it was many orders of magnitude under the one measurement, whose transferred sheet may not have been in clean contact. We found no usable measurement for a conducting liner, a residue or a compound's join. As a second code, SIESTA with TBtrans repeated 88 of our smaller junctions in PBEsol, on the same structures and by the same formula. Of those, 53 had a liner or residue, and 81 were drawn at random. It gave no result on 2 more. It hadn't finished 2 more. Our DFT code's whole resistance differed from SIESTA's by a median 1.9%, and by at most 17%.", "adhesion": "Works of adhesion missed our lab check, on 12 similar pairs, nearly all with Cu. Clean cells at 0 K differed from the measurements, most of which were made hot, by 99% of their size on average (10 too high).", "our_tests_of_these_stacks": "In 12 stacks, longer leads with refined k-points moved the resistance by under 4%, but by 9% through graphene. In eight, denser k-points moved the work by under 1%. The other samples show how much the arrangement matters.", "limits": "Each arrangement is one small periodic patch. A small repeat has no widely spaced misfit dislocations, and fixes the crystals' orientation and strain."}, "layers_in_r²SCAN": {"lower Ru": {"crystal": "hcp", "surface_cells": 8, "principal_strains_in_the_plane_percent": [0.3, 0.3], "strain_along_the_normal_percent": -0.1}, "upper Ir": {"crystal": "fcc", "surface_cells": 8, "principal_strains_in_the_plane_percent": [-0.3, -0.3], "strain_along_the_normal_percent": 0.1, "least_angle_between_its_closest_rows_and_those_of_the_crystal_below_deg": 0}, "atoms_added_to_the_lower_and_the_upper_lead's_perfect_face": [0, 0]}, "resistance": {"by_method": {"r²SCAN": {"specific_resistance_fOhm_m2": 0.32, "conductance_per_fOhm_m2": 1.137, "perfect_crystal's_ballistic_conductance_per_fOhm_m2": {"lower Ru": 1.69, "upper Ir": 1.9}, "percent_of_channels_reflected": {"lower Ru": 32.5, "upper Ir": 40.2}, "percent_that_must_reflect_for_want_of_a_channel_at_the_same_wavevector_of_this_cell": {"lower Ru": 4.0, "upper Ir": 15.0}, "change_in_the_resistance_on_every_other_k_point_percent": -2.4}, "PBEsol": {"specific_resistance_fOhm_m2": 0.314, "conductance_per_fOhm_m2": 1.145, "perfect_crystal's_ballistic_conductance_per_fOhm_m2": {"lower Ru": 1.68, "upper Ir": 1.92}, "percent_of_channels_reflected": {"lower Ru": 31.7, "upper Ir": 40.2}, "percent_that_must_reflect_for_want_of_a_channel_at_the_same_wavevector_of_this_cell": {"lower Ru": 4.0, "upper Ir": 16.0}, "change_in_the_resistance_on_every_other_k_point_percent": -2.4}, "LAK": {"specific_resistance_fOhm_m2": 0.327, "conductance_per_fOhm_m2": 1.123, "perfect_crystal's_ballistic_conductance_per_fOhm_m2": {"lower Ru": 1.69, "upper Ir": 1.87}, "percent_of_channels_reflected": {"lower Ru": 33.6, "upper Ir": 39.8}, "percent_that_must_reflect_for_want_of_a_channel_at_the_same_wavevector_of_this_cell": {"lower Ru": 5.0, "upper Ir": 14.0}, "change_in_the_resistance_on_every_other_k_point_percent": -2.6}, "PBEsol+SOC": {"specific_resistance_fOhm_m2": 0.332, "conductance_per_fOhm_m2": 1.101, "perfect_crystal's_ballistic_conductance_per_fOhm_m2": {"lower Ru": 1.66, "upper Ir": 1.83}, "percent_of_channels_reflected": {"lower Ru": 33.5, "upper Ir": 39.7}, "percent_that_must_reflect_for_want_of_a_channel_at_the_same_wavevector_of_this_cell": {"lower Ru": 5.0, "upper Ir": 14.0}, "change_in_the_resistance_on_every_other_k_point_percent": -3.6}}, "range_across_methods_as_percent_of_their_mean": 5.5, "what_it_adds_to_a_via_of_10_by_10_nm_in_r²SCAN_ohm": 3.2, "specific_resistance_if_the_join_scattered_every_electron_at_random_from_r²SCAN's_leads_fOhm_m2": 0.56}, "adhesion": {"lower Ru | upper Ir": {"work_of_adhesion_J_m2": {"r²SCAN": 5.66, "PBEsol": 6.02, "RPBE": 4.77}, "work_functions_of_the_parted_faces_in_r²SCAN_eV": {"lower half": 4.95, "upper half": 5.57}}}, "other_samples": [{"r²SCAN_energy_over_the_given_form_J_m2": 0.0, "r²SCAN_specific_resistance_fOhm_m2": 0.316}, {"r²SCAN_energy_over_the_given_form_J_m2": 0.008, "r²SCAN_specific_resistance_fOhm_m2": 0.317}], "with_copper_for_comparison": {"Cu(111) | Ru(0001)": {"specific_resistance_fOhm_m2": {"r²SCAN": 1.05, "PBEsol": 1.06, "LAK": 1.04}, "work_of_adhesion_J_m2": {"r²SCAN": 3.33, "PBEsol": 3.56, "RPBE": 2.57}}, "Cu(111) | Ir(111)": {"specific_resistance_fOhm_m2": {"r²SCAN": 0.486, "PBEsol": 0.488, "LAK": 0.503, "PBEsol+SOC": 0.496}, "work_of_adhesion_J_m2": {"r²SCAN": 3.39, "PBEsol": 3.57, "RPBE": 2.62}}}, "bonds_and_charges_in_r²SCAN": {"lower Ru | upper Ir": {"pairs_of_the_two_materials": {"Ru-Ir": {"shortest_A": 2.65, "within_3.43_A": {"per_nm2": 125.6, "mean_A": 2.7}}}, "atoms_at_the_interface": {"lower Ru": {"Ru": {"atoms": 8, "mean_bader_charge_e": 0.22}}, "upper Ir": {"Ir": {"atoms": 8, "mean_bader_charge_e": -0.22}}}}, "the leads' deeper relaxed planes": {"lower Ru": {"Ru": {"atoms": 16, "mean_bader_charge_e": 0.03}}, "upper Ir": {"Ir": {"atoms": 16, "mean_bader_charge_e": -0.03}}}, "net_bader_charge_e_per_nm2": {"lower Ru": 4.4, "upper Ir": -4.4}}, "structure": {"about": "The relaxed slab. Its first 16 atoms and its next 16 are perfect crystal, which the lower and the upper lead continue.", "cell_A": [[7.1742, 0.0, 0.0], [-1.0249, 7.1006, 0.0], [0.0, 0.0, 33.0]], "atoms_A": [["Ru", 0.0, 0.0, 8.628], ["Ru", 0.512, 2.663, 8.628], ["Ru", 1.025, 5.325, 8.628], ["Ru", 2.562, 0.888, 8.628], ["Ru", 3.075, 3.55, 8.628], ["Ru", 3.587, 6.213, 8.628], ["Ru", 5.124, 1.775, 8.628], ["Ru", 5.637, 4.438, 8.628], ["Ru", -0.512, 5.621, 6.5], ["Ru", 1.025, 1.183, 6.5], ["Ru", 1.537, 3.846, 6.5], ["Ru", 2.05, 6.509, 6.5], ["Ru", 3.587, 2.071, 6.5], ["Ru", 4.1, 4.734, 6.5], ["Ru", 5.637, 0.296, 6.5], ["Ru", 6.149, 2.959, 6.5], ["Ir", 0.001, 0.002, 23.852], ["Ir", 2.563, 0.889, 23.852], ["Ir", 5.125, 1.777, 23.852], ["Ir", 0.513, 2.664, 23.852], ["Ir", 3.075, 3.552, 23.852], ["Ir", 5.638, 4.44, 23.852], ["Ir", 1.026, 5.327, 23.852], ["Ir", 3.588, 6.215, 23.852], ["Ir", 5.125, 5.919, 26.075], ["Ir", 0.513, 6.806, 26.075], ["Ir", 4.1, 0.593, 26.075], ["Ir", 6.663, 1.481, 26.075], ["Ir", 2.051, 2.369, 26.075], ["Ir", 4.613, 3.256, 26.075], ["Ir", 0.001, 4.144, 26.075], ["Ir", 2.563, 5.031, 26.075], ["Ru", -0.515, 5.622, 15.024], ["Ru", 1.013, 1.187, 15.024], ["Ru", 5.154, 1.783, 17.202], ["Ru", 0.487, 2.654, 17.193], ["Ru", 0.996, 5.328, 17.203], ["Ru", 4.108, 4.733, 15.014], ["Ru", 0.007, 0.018, 17.191], ["Ru", 6.151, 2.964, 15.026], ["Ru", 0.001, 0.003, 12.885], ["Ru", 0.504, 2.663, 12.884], ["Ru", 1.017, 5.328, 12.875], ["Ru", 2.557, 0.889, 12.871], ["Ru", 3.078, 3.554, 12.87], ["Ru", 3.591, 6.21, 12.87], ["Ru", 5.13, 1.781, 12.873], ["Ru", 5.636, 4.44, 12.887], ["Ru", -0.511, 5.622, 10.752], ["Ru", 1.024, 1.183, 10.751], ["Ru", 1.535, 3.847, 10.751], ["Ru", 2.047, 6.509, 10.749], ["Ru", 3.587, 2.075, 10.749], ["Ru", 4.102, 4.735, 10.747], ["Ru", 5.641, 0.297, 10.749], ["Ru", 6.151, 2.96, 10.75], ["Ir", 3.069, 3.554, 17.207], ["Ir", 5.655, 4.44, 17.187], ["Ir", 3.588, 2.078, 15.022], ["Ir", 3.596, 6.22, 17.208], ["Ir", 5.648, 0.299, 15.028], ["Ir", 2.536, 0.887, 17.208], ["Ir", 1.525, 3.847, 15.027], ["Ir", 2.039, 6.506, 15.023], ["Ir", 2.044, 2.367, 19.419], ["Ir", 4.613, 3.25, 19.416], ["Ir", 0.006, 4.146, 19.411], ["Ir", 2.56, 5.033, 19.414], ["Ir", 5.126, 5.924, 19.421], ["Ir", 0.508, 6.804, 19.406], ["Ir", 4.103, 0.597, 19.423], ["Ir", 6.661, 1.485, 19.401], ["Ir", 1.026, 1.187, 21.657], ["Ir", 3.59, 2.072, 21.652], ["Ir", 6.149, 2.96, 21.655], ["Ir", 1.535, 3.848, 21.649], ["Ir", 4.1, 4.736, 21.659], ["Ir", -0.513, 5.625, 21.651], ["Ir", 2.049, 6.508, 21.656], ["Ir", 5.637, 0.296, 21.653]]}, "run_times": ["r²SCAN relaxation of a bulk crystal, in our DFT code, 2 runs (1 to 2 atoms): 6 to 9 s each on 8 vCPUs (AMD EPYC).", "r²SCAN relaxation of the bulk crystals on their common plane lattice, in our DFT code (2 atoms): 14 s on 16 vCPUs (AMD EPYC).", "search for the stack's forms with the learned potentials PET-MAD-XS and PET-MAD, 2 runs (80 atoms): 180 to 262 s each on 16 vCPUs (AMD EPYC, Intel Xeon).", "r²SCAN relaxation of the stack, in our DFT code, 8 runs (80 atoms): 218 to 1,156 s each on 16 vCPUs (AMD EPYC, Intel Xeon).", "r²SCAN single point, in our DFT code, 5 runs (40 to 80 atoms): 1,663 to 6,372 s each on 16 vCPUs (AMD EPYC, AMD EPYC 9755, Intel Xeon).", "r²SCAN relaxation of one of the parted halves, in our DFT code, 2 runs (40 atoms): 86 to 100 s each on 16 vCPUs (Intel Xeon 6975P-C).", "PBEsol relaxation of a bulk crystal, in our DFT code, 2 runs (1 to 2 atoms): 5 to 10 s each on 8 vCPUs (AMD EPYC).", "PBEsol single point, in our DFT code, 3 runs (40 to 80 atoms): 472 to 1,449 s each on 16 vCPUs (AMD EPYC 9755, Intel Xeon Platinum 8375C).", "RPBE relaxation of a bulk crystal, in our DFT code, 2 runs (1 to 2 atoms): 5 to 11 s each on 8 vCPUs (AMD EPYC).", "RPBE single point, in our DFT code, 3 runs (40 to 80 atoms): 282 to 1,443 s each on 16 vCPUs (AMD EPYC, Intel Xeon, Intel Xeon 6975P-C).", "r²SCAN transmission in our DFT code, 3 runs (160 atoms): 1,430 to 1,851 s each on 32 vCPUs (AMD EPYC, Intel Xeon).", "PBEsol transmission in our DFT code (160 atoms): 1,545 s on 32 vCPUs (AMD EPYC 9755).", "LAK transmission in our DFT code (160 atoms): 2,675 s on 32 vCPUs (AMD EPYC 9755).", "PBEsol+SOC transmission in our DFT code (160 atoms): 361 s on one H100."]}